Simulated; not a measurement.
{"formula": "HfZn2", "space_group": "Fd-3m", "property": "the elastic constants, and the bulk, shear and Young's moduli, in a hybrid", "method": {"name": "small strains in a hybrid, starting from the crystal as relaxed in B3LYP", "program": "dft", "run_in": "B3LYP", "in_general": "The crystal is strained slightly along each independent direction, in the hybrid that relaxed it and its own magnetic order. Each cell's atoms are relaxed on a coarse k-mesh, and r²SCAN's change of stress on a fine one corrects for that, except in a magnetic or correlated insulator, or where a strain nearly closes r²SCAN's gap. The moduli are Hill's means at 0 K. The DFT code relaxes the crystal and each strained cell's atoms, and gives the stresses. Our own scripts combine them and fit the constants."}, "caution": "Some of these results are doubtful; see the notes after them.", "values": {"bulk_modulus_in_GPa": 104, "shear_modulus_in_GPa": 62, "Young's_modulus_in_GPa": 155}, "structure": {"origin_choice": 2, "cell": {"a": 7.424}, "sites": [["Hf", "8a", 0.125, 0.125, 0.125], ["Zn", "16d", 0.5, 0.5, 0.5]], "relaxed_in": "B3LYP", "starting_structure": "a measured one from the Crystallography Open Database"}, "notes_on_the_results": {"notes": ["The DFT code strained the relaxed crystal in B3LYP. Its largest moment is 0.58 μB. Its stresses are corrected for a coarse k-mesh by runs of r²SCAN. r²SCAN has next to no gap there, so a second coarse mesh checks that correction. With unscreened exchange a metal's shear constants may be further off. HSE06 is poor for d metals. In a magnetic alloy or element, B3LYP has several states of the d orbitals, and one of lower symmetry may lie below this one. In our tests in HSE06 one did in four of eight such metals, by 0.04 to 0.21 eV per atom.", "Elastic constants in GPa (atoms relaxed under strains of about 2%): C₁₁ = 176, C₁₂ = 68.6, C₄₄ = 68.3.", "A polycrystal, by Hill's mean: bulk modulus 104 GPa, shear modulus 62.0 GPa, Young's modulus 155 GPa, Poisson's ratio 0.25.", "With 216 k-points on the coarse mesh in place of 125, the bulk and shear moduli are 104 and 59.5 GPa, and single strains' stiffnesses move by up to 11%.", "Held at B3LYP's lattice and not its own, and with its atoms relaxed, r²SCAN gives a bulk modulus of 95.3 GPa and a shear modulus of 64.8 GPa."], "on_the_method": {"caveats": ["The DFT code strained the relaxed crystal in B3LYP. Its largest moment is 0.58 μB. Its stresses are corrected for a coarse k-mesh by runs of r²SCAN.", "With 216 k-points on the coarse mesh in place of 125, the bulk and shear moduli are 104 and 59.5 GPa, and single strains' stiffnesses move by up to 11%.", "r²SCAN has next to no gap there, so a second coarse mesh checks that correction. With unscreened exchange a metal's shear constants may be further off. HSE06 is poor for d metals. In a magnetic alloy or element, B3LYP has several states of the d orbitals, and one of lower symmetry may lie below this one. In our tests in HSE06 one did in four of eight such metals, by 0.04 to 0.21 eV per atom."]}}, "run_times": {"this_calculation": ["r²SCAN relaxation in a fixed cell for the elastic constants, 3 runs (6 atoms, 13×13×13 k-mesh, spin-polarised): from 17 s (1 step) to 84 s (3 steps) on 16 vCPUs (AMD EPYC), summing to 3.0 min.", "B3LYP relaxation in a fixed cell for the elastic constants, 3 runs (6 atoms, 5×5×5 k-mesh, spin-polarised): from 61 s (1 step) to 6.5 min (3 steps) on 16 vCPUs (AMD EPYC), summing to 11 min.", "r²SCAN single point for the elastic constants, 6 runs (6 atoms, spin-polarised): from 15 s (5×5×5 k-mesh) to 50 s (13×13×13 k-mesh) on 4 vCPUs, summing to 3.6 min.", "r²SCAN single point for the elastic constants, 2 runs (6 atoms, 13×13×13 k-mesh, spin-polarised): 47 to 70 s each on 16 vCPUs (AMD EPYC).", "B3LYP single point for the elastic constants, 2 runs (6 atoms, 6×6×6 k-mesh, spin-polarised): 2.7 to 5.3 min each on 16 vCPUs (AMD EPYC).", "Together these used 6.7 vCPU-hours."]}}